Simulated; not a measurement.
{"formula": "C16H14N2O4Pb", "space_group": "C2/c", "property": "surface energy and band edges", "of": {"face": "(0 1 0)", "terminations": ["2 O, with 2 H at 0.11 Å beneath it as cut", "2 H, with 2 H at 0.20 Å and C2N2 at 0.98 Å beneath it as cut"]}, "method": {"name": "r²SCAN+rVV10 on a slab, with HSE06 for the band edges that are marked so", "program": "dft", "known_error": "In our tests on ten faces, ionisation energies were on average 0.4 eV off in HSE06 and 0.8 in r²SCAN, and up to 1.1 and 1.7 too low (MgO), and seven faces' affinities 0.3 and 0.4 eV off on average, and up to 0.9 and 1.2; the surface energy is untested."}, "notes": ["Layers, chains or molecules can stay where the learned potential left them, with forces under the limit, so the outer atoms' moves are unsure.", "The cut breaks 2.8 N–Pb (2.52 Å) bonds per nm², for the two new faces together.", "The slab's two sides differ, so its energy and stress are their means, and any pair of numbers is in the order of the terminations.", "The slab is bare and stoichiometric. A learned potential (PET-OMat) chose its cut and starting positions, from which r²SCAN+rVV10 relaxed it, with its middle held. A reconstruction may have been missed.", "The remaining notes are on the crystal's structure and ground state.", "The gap in r²SCAN+rVV10 is typically 20 to 30% too narrow, by our tests."], "caution": "Some of these results are doubtful; see the notes after them.", "values": {"mean_surface_energy_J_per_m2": 0.22, "ionisation_energy_eV": [6.34, 5.24], "electron_affinity_eV": [4.05, 2.95], "ionisation_energy_hse06_eV": [6.88, 5.82], "electron_affinity_hse06_eV": [3.64, 2.57], "mean_tensile_surface_stress_averaged_over_directions_N_per_m": 0.1, "outer_atoms_move_out_from_slab_middle_A": [{"O": 0.06}, {"H": 0.03}]}, "structure": {"cell": {"a": 10.88, "b": 20.422, "c": 6.92, "beta": 106.18}, "sites": [["N", "8f", 0.068, 0.1575, 0.4486], ["H", "8f", 0.0675, 0.3811, 0.427], ["H", "8f", 0.0841, 0.4105, 0.897], ["H", "8f", 0.0824, 0.5022, 0.4159], ["H", "8f", 0.1539, 0.109, 0.71], ["H", "8f", 0.1779, 0.3194, 0.7371], ["H", "8f", 0.1574, 0.4501, 0.1284], ["H", "8f", 0.2242, 0.2091, 0.9093], ["Pb", "4e", 0, 0.0538, 0.25], ["C", "8f", 0.0361, 0.3356, 0.3476], ["C", "8f", 0.0359, 0.2154, 0.3544], ["C", "8f", 0.0724, 0.2758, 0.4546], ["C", "8f", 0.1317, 0.1568, 0.6415], ["C", "8f", 0.1439, 0.2738, 0.6586], ["C", "8f", 0.1381, 0.4535, 0.9649], ["C", "8f", 0.1715, 0.214, 0.7525], ["C", "8f", 0.2349, 0.0428, 0.083], ["O", "8f", 0.1805, 0.0125, 0.5698], ["O", "8f", 0.1888, 0.0951, 0.1304]], "relaxed_in": "r²SCAN+rVV10", "starting_structure": "a measured one from the Crystallography Open Database", "slab": {"atoms": 222, "thickness_A": 30.6, "surface_cell": {"a": 6.92, "b": 11.15, "gamma": 69.6}}}, "ground_state": {"method": "r²SCAN+rVV10", "program": "dft", "energy_above_hull_meV_per_atom": 151, "magnetic_order": "none"}, "notes_on_the_results": {"notes": ["Relaxing moves O atoms by up to 1.1 Å, so the values are of a face that has rearranged, and may no longer end as it was cut.", "The values leave out spin–orbit coupling, which takes the crystal's gap from 2.29 to 2.25 eV, and can move both band edges.", "The remaining notes are on the crystal's structure and ground state.", "Its volume ends 7% smaller and its cell's c ends 7% shorter than in the measured structure from which it began. The calculation leaves out thermal and zero-point expansion."]}, "run_times": {"this_property": ["The learned potential PET-OMat, first guess at the structure, which DFT may not use (74 atoms): 34 s on 4 vCPUs (AMD EPYC).", "The learned potential PET-OMat, screening and relaxations of candidate slabs, 6 runs: from 9 s (at most 128 atoms) to 14 min (at most 200 atoms, 5 faces) on 16 vCPUs, summing to 37 min.", "r²SCAN+rVV10 relaxation in a fixed cell, 5 runs (cell with vacuum): from 60 s (222 atoms, 6 k-points, 7 steps) to 2.9 min (148 atoms, 4 k-points, 25 steps) on 16 vCPUs (AMD EPYC), summing to 9.4 min.", "r²SCAN+rVV10 single point, 11 runs: from 8 s (74 atoms, 18 k-points) to 67 s (222 atoms, 6 k-points, cell with vacuum) on 16 vCPUs, summing to 5.0 min.", "r²SCAN+rVV10 single point with band energies, 4 runs: from 6 s (74 atoms, 12 k-points, bands at 1 k-point) to 78 s (222 atoms, 6 k-points, bands at 17 k-points, cell with vacuum) on 16 vCPUs (AMD EPYC), summing to 2.9 min.", "HSE06 single point with band energies (74 atoms, 20 k-points, bands at 1 k-point): 91 s on 32 vCPUs (Intel Xeon).", "HSE06 single point, 2 runs (148 atoms, 4 k-points, cell with vacuum): 72 s to 1.9 min each on 16 vCPUs (AMD EPYC).", "Together these used 16 vCPU-hours.", "These runs were for 3 cuts of its faces together."]}}